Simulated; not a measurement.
{"series": "A molecule breaks one of a surface atom's bonds (the etchant: HF; the surface: β-Si₃N₄(0001) with 6.0 NH₂ and 6.0 NH per nm²; the site: 1; the bond: to *N (a back bond); the atom's end groups: F₂; the atom's bonds to the solid: 2; the earlier steps: 1 × HF; the reacting element: Hf)", "what_changes": "the proton's relay", "about": "These values are gathered from the members' own records, and the series may have further members that aren't given here. A pair of members is compared in the methods that have both. The methods disagree on it if two put it in opposite orders, each by more than any stated margin, and it's otherwise too close to tell if one is within that margin. Signs are counted likewise. A percentage is null where the mean size is within the margin. Agreement between methods doesn't show that they're right.", "quantities": [{"quantity": "the adsorption energy, in eV", "methods_and_checks": ["Plane-wave PAW DFT on slabs in VASP 6.6.1, with no zero-point terms. A learned potential proposed the structures, r²SCAN+rVV10 converged them, and any other method is a single point on those. Where 17 saddles from the same search were set against experiments, mostly for small molecules on silicon and metals, r²SCAN+rVV10's energy from the gas was off by 0.38 eV on average (70% of their mean size), and too low in 16. Against seven measured activation energies of eliminations from silanes, halodisilanes and germanes in the gas, r²SCAN+rVV10 with zero-point terms was off by 0.18 eV on average (8%), and missed our mark on the changes between like reactions (0.28 eV off, or about 100% of their mean size). On those molecules ωB97M-V (7%) and CCSD(T) (5%) met our marks. The highest step of one atom's removal didn't predict the measured activation energies of eight whole etches of Si and SiO₂, and missed our mark. Three of those, all by halogens or their atoms, had a stage for which no path to a stable product was found, and the other five were off by 0.8 eV on average (about 80%). These checks, and any counts of repeated searches, are from calculations in our DFT code, another code. The quickest 26 of 28 steps that were searched afresh in both codes had the same sort of outcome, though in one a search found only a part of the path. Their r²SCAN+rVV10 barriers and other energies differed by a mean 0.018 eV (under 2%), and by at most 0.05 eV but for two reaction energies (0.13 and 0.28 eV), whose searches probably found different products. The other 2 weren't compared. RPBE has no dispersion term, so can put a state that dispersion binds, as it does a large adsorbed molecule, far too high. The methods' agreement is therefore also counted without it."], "members": [{"member": "H₂O", "note": "Its own record lists a doubt. In its adsorbed complex a proton is shared or has passed to a base.", "r²SCAN+rVV10": -1.59, "HSE06-D3(BJ)": -1.39, "rev-vdW-DF2": -1.49, "RPBE": -0.71}, {"member": "none", "note": "Its own record lists a doubt.", "r²SCAN+rVV10": -0.86, "HSE06-D3(BJ)": -0.73, "rev-vdW-DF2": -0.79, "RPBE": -0.41}], "agreement": {"margin": 0.03, "all methods but RPBE": {"on_each_member's_sign": {"agree": 2, "disagree": 0}, "on_each_pair's_order": {"agree": 1, "disagree": 0}}, "all methods": {"on_each_member's_sign": {"agree": 2, "disagree": 0}, "on_each_pair's_order": {"agree": 1, "disagree": 0}}, "HSE06-D3(BJ) against r²SCAN+rVV10": {"on_each_member's_sign": {"agree": 2, "disagree": 0}, "on_each_pair's_order": {"agree": 1, "disagree": 0}, "mean_difference": 0.165, "mean_absolute_difference_as_percent_of_the_mean_size": 13.5, "mean_absolute_difference_in_changes_between_members_as_percent_of_their_mean_size": 9.6}, "rev-vdW-DF2 against r²SCAN+rVV10": {"on_each_member's_sign": {"agree": 2, "disagree": 0}, "on_each_pair's_order": {"agree": 1, "disagree": 0}, "mean_difference": 0.085, "mean_absolute_difference_as_percent_of_the_mean_size": 6.9, "mean_absolute_difference_in_changes_between_members_as_percent_of_their_mean_size": 4.1}, "RPBE against r²SCAN+rVV10": {"on_each_member's_sign": {"agree": 2, "disagree": 0}, "on_each_pair's_order": {"agree": 1, "disagree": 0}, "mean_difference": 0.665, "mean_absolute_difference_as_percent_of_the_mean_size": 54.3, "mean_absolute_difference_in_changes_between_members_as_percent_of_their_mean_size": 58.9}}}]}